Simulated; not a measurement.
{"formula": "Y3CrB7", "space_group": "Cmcm", "property": "altermagnetism and spin splitting", "method": {"name": "r²SCAN", "program": "dft", "known_error": "Its classing of a given order agreed with a second analysis for all 137 antiferromagnets in our tests, so it is as sure as the calculated order and structure."}, "notes": ["The remaining notes are on the crystal's structure and ground state.", "r²SCAN can give a metal moments that are too large, or that the real one lacks, and can choose the wrong order."], "structure": {"cell": {"a": 3.456, "b": 15.829, "c": 9.361}, "sites": [["Y", "4c", 0, 0.2424, 0.25], ["Y", "8f", 0, 0.1054, 0.5602], ["Cr", "4c", 0, 0.0535, 0.25], ["B", "4c", 0, 0.4595, 0.25], ["B", "8f", 0, 0.2732, 0.5329], ["B", "8f", 0, 0.3694, 0.6512], ["B", "8f", 0, 0.4788, 0.5966]], "relaxed_in": "r²SCAN", "starting_structure": "a calculated one from the Alexandria database"}, "values": {"is_altermagnet": false, "largest_spin_moment_within_a_sphere_μB": 1.63}, "ground_state": {"method": "r²SCAN", "program": "dft", "energy_above_hull_meV_per_atom": 0, "magnetic_order": "antiferromagnetic"}, "notes_on_the_results": {"notes": ["In the calculated order, spins are parallel out to 3.46 Å, and opposed in all of the Cr–Cr pairs at 4.98 Å and in all at 6.06 Å. The real crystal's pattern can be another.", "It isn't an altermagnet, since a translation takes one spin's atoms to the other's, which makes the two spins' bands the same at every k-point. None of the orders that were searched is one."]}}